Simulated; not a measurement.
{"kind": "the pinning of a ferroelectric domain wall by a point defect", "material": "HfO₂", "phase": "the polar orthorhombic phase (Pca2₁), with its long axis a, its polar and spacer layers of oxygen stacked along b, and its polar axis c. Its non-polar parent is taken as the cubic fluorite", "condition": "on its own relaxed lattice", "wall": "180° wall on (100), with the tetragonal pattern kept and the polar layers in register", "domains": "B is A under the operation (−a,b,−c) about a cation's site of the cubic fluorite. The tetragonal pattern is the oxygen columns' alternating shift along a.", "route": "As the wall moves, each oxygen stays within its own tetrahedron of cations.", "defect": "Al in place of Hf paired with a vacancy of O, with a charge of +1", "site": "at (0.5, 0, 0.5) and (0.25, −0.25, 0.25) of the non-polar parent's cell. The oxygen's site has 3 cation neighbours in A and 3 in B", "method": "Plane-wave PAW DFT at 0 K, with no applied field and no zero-point energy, in our DFT code, whose builds are named with the runs below. The main method is r²SCAN+rVV10, on whose forces the structures were relaxed. The periodic cell has 192 sites and two walls, and is 42 Å long. Its vectors are held at the clean cell's, midway through a step. The defect repeats every 7.1 Å along the wall, one to 51 Å², and every energy is for that area. A uniform background balances its charge, with no correction. Its images make a charged sheet, whose field can attract a wall that is more polarisable than a domain. One wall was put at 6 places, 2.6 Å apart. At each, the defect began on its own site, wherever the switching had carried that, and its diffusion wasn't searched. Deep in a domain the defect lies 11.1 Å or more from either wall. Each time DFT relaxed it, the learned potential PET-MAD then relaxed 11 shaken copies, and DFT tried the lowest other forms that it found, and those from the wall's other places, if any. PET-MAD also relaxed up to 25 starts each time with one nearby oxygen moved by about 1 Å. DFT tried up to three low forms from those, and any like forms from the other places, short of a hop, which lowered none of the structures. Switching carries one part of the defect along, and a wall that leaves it behind wasn't calculated. A wall's stated distance leaves out any slide or lean of under a fifth of a step. At its lowest place, the host's moves and any empty site count from a clean cell whose wall lies only about there, which can shift them by 0.1 Å or more. A climbing elastic band joins each place to the next. It began on the clean wall's path, and on another too where PET-MAD found a lower one from other orders of the moving rows. The values in r²SCAN, PBEsol, LDA and HSE06 are single points on the main method's structures, stretched to each one's own lattice, which tend to agree better than separate relaxations would. Our DFT code's energies are on a shifted 2×2×1 k-mesh, at a cutoff of 540 eV (510 in HSE06). Its search for lower electronic states was on for each of those points, which were closed shells, without spin.", "numerical_checks": "For 55 cases in AlN, GaN and ZnO, a cell of 1.5 or 2 times the area, with longer columns, changed 54 bindings by 0.012 eV on average (7% of their mean size, and 0.15 eV at most, though some under 0.04 eV rose by half or more), and one by 0.22 eV, or 46% (GaN's N vacancy with a charge of +3, which took another form in the wider cell). But the barrier through the defect, less the clean wall's, fell in 46 of the 47 that have one, on average by about 100% of its mean size, and in nine enough to change its sign. For three defects in PbTiO₃, at 2.25 times the area, those two changes were 27% and 87%. For six at HfO₂'s Pbca wall, at twice the area, they were 7% and 104%, and for a charged vacancy the second changed sign. At another of HfO₂'s (010) walls three bindings fell by 8 to 38%, most for a charged vacancy that had held the wall partway through a step. So barriers, and such bindings, hold only for the cell that is named. Other walls of fluorites, and the niobates, hadn't been compared so. In 16 cases VASP's bindings on the same structures differed by 4% on average. Three times as many shaken copies changed none of 15 defects in AlN, HfO₂ and PbTiO₃ by over 1 meV, but shakes can miss a lower form altogether. Only fluorites can have had such starts, and the method says if they did. ", "series": ["The 180° wall on (100), with the tetragonal pattern kept and the polar layers in register, moving so that each oxygen stays within its own tetrahedron of cations, in HfO₂, on its own relaxed lattice, with a defect at (0.5, 0, 0.5) and (0.25, −0.25, 0.25) of the non-polar parent's cell, in a supercell of 192 sites, changing the defect", "The 180° wall on (100), with the tetragonal pattern kept and the polar layers in register, moving so that each oxygen stays within its own tetrahedron of cations, with Al in place of a cation paired with a vacancy of O, with a charge of +1, at (0.5, 0, 0.5) and (0.25, −0.25, 0.25) of the non-polar parent's cell, in a supercell of 192 sites, changing the crystal"], "lab_check": "No measured wall energy, barrier or binding energy was found for HfO₂ or ZrO₂, so these values are unchecked. Of the first twelve 180° walls calculated in Hf₀.₅Zr₀.₅O₂, the main method's lowest is the one that is locally Pbca, which is the one that has been imaged (PMC8814215). That is a weak test, since earlier calculations agree. A preprint's line scans find more La at two of HfO₂'s walls than in the domains (arXiv:2603.15041), and our mark, set beforehand, was that La paired with a vacancy binds by over 0.05 eV at more than half of the walls. It does so at four of the six that were calculated, one of them by only 0.07 eV, and the other two give no binding, since the vacancy hops. That too is weak, as it tests only a sign, and our rule for telling a hop was settled after those runs.", "doubts": ["A free wall's step shifts one domain by 0.7 Å against the other. The fixed cell hinders that, which favours places midway through a step.", "Some of these results are doubtful; see the notes after them."], "frame": "The wall lies in the xy plane, with the domain A above it and B below, and a step moves it upwards, so that B grows. From the non-polar parent, A's cations are shifted against its anions towards +x, and B's towards −x, and at a 90° wall both towards +z as well. A row is a line of atoms along x.", "meanings": "The binding energy is how far the lowest of the wall's places lies below the defect deep in the domain that it prefers. It's about zero or negative for a defect that repels the wall. It's counted from the named site, and another may be far lower even in a domain.", "binding_energy_eV": {"r²SCAN+rVV10": 1.195, "r²SCAN": 0.994, "PBEsol": 1.006, "LDA": 1.179, "HSE06": 0.86}, "energy_deep_in_B_less_that_deep_in_A_eV": {"r²SCAN+rVV10": -0.077, "r²SCAN": -0.104, "PBEsol": -0.083, "LDA": -0.052, "HSE06": -0.105}, "clean_wall's_barrier_eV": {"r²SCAN+rVV10": 0.308, "r²SCAN": 0.321, "PBEsol": 0.321, "LDA": 0.316, "HSE06": 0.337}, "barrier_of_the_step_through_the_defect_upwards_and_downwards_eV": {"r²SCAN+rVV10": [0.612, 0.037], "r²SCAN": [0.509, 0.087], "PBEsol": [0.503, 0.063], "LDA": [0.599, 0.023], "HSE06": [0.434, 0.112]}, "in_r²SCAN+rVV10": {"clean_wall_energy_mJ_per_m2": 276, "single_domain": {"lattice_Å": {"a": 5.231, "b": 5.018, "c": 5.043}, "change_of_polarisation_as_the_wall_passes_by_Berry_phases_µC_per_cm2": 108.0}, "deep_in_A": {"Al in place of Hf": {"distances_to_the_nearest_counter_ions_Å": [1.82, 1.85, 1.86, 1.89, 1.95, 2.99, 3.07, 3.33], "Bader_charge": 2.59}, "a vacancy of O": {"distances_of_the_nearest_counter_ions_from_the_empty_site_Å": [2.13, 2.14, 2.33, 3.47]}, "from_the_first_part_to_the_second_Å": [-1.78, 1.27, -0.81], "furthest_move_of_a_host_atom": "O, by 1.11 Å"}, "deep_in_B": {"Al in place of Hf": {"distances_to_the_nearest_counter_ions_Å": [1.83, 1.84, 1.88, 1.9, 1.95, 2.9, 3.3, 3.62], "Bader_charge": 2.58}, "a vacancy of O": {"distances_of_the_nearest_counter_ions_from_the_empty_site_Å": [2.3, 2.37, 2.47, 3.26]}, "from_the_first_part_to_the_second_Å": [-0.97, 1.88, -1.28], "furthest_move_of_a_host_atom": "O, by 0.37 Å"}, "at_the_lowest_of_the_wall's_places": {"Al in place of Hf": {"distances_to_the_nearest_counter_ions_Å": [1.81, 1.83, 1.83, 1.91, 2.13, 3.07, 3.24, 3.27], "Bader_charge": 2.58}, "a vacancy of O": {"distances_of_the_nearest_counter_ions_from_the_empty_site_Å": [2.21, 2.34, 2.36, 2.87]}, "from_the_first_part_to_the_second_Å": [-1.1, 1.81, -0.99], "furthest_move_of_a_host_atom": "O, by 0.69 Å"}}, "from_the_last_filled_level_to_the_first_empty_one_on_the_k-mesh_deep_in_A_deep_in_B_and_at_the_lowest_place_eV": {"about": "The charged sheet bends the bands across this cell, which can narrow these by 1 eV or more, and in a squat cell its images can widen them. So they're neither the crystal's gap nor a lone defect's level.", "r²SCAN+rVV10": [4.03, 3.68, 4.15], "HSE06": [5.1, 4.78, 5.21], "with_the_walls_and_no_defect": {"r²SCAN+rVV10": 4.85, "HSE06": 6.02}}, "structure_in_r²SCAN+rVV10": {"about": "The atoms within 3.9 Å of the first-named part of the defect at the lowest of the wall's places, in Å from it.", "atoms": ["Al 0.000 0.000 0.000", "O 0.424 1.739 0.283", "O -1.305 -0.768 1.027", "O 1.171 -0.664 -1.240", "O 1.169 -0.835 1.251", "O -1.321 -0.849 -1.445", "O -1.935 1.816 1.550", "Hf 2.314 -2.061 -0.047", "Hf -0.128 -2.193 2.289", "O 1.617 1.931 -2.037", "O 0.675 -3.147 0.570", "Hf -0.021 -2.090 -2.544", "O 0.615 1.113 3.061", "Hf -2.687 -2.206 -0.217", "Hf -0.127 2.752 2.210", "O -0.787 1.197 -3.278", "Hf 2.458 0.162 2.627", "Hf -2.604 0.118 2.565", "Hf 2.357 2.811 -0.217", "Hf 2.562 0.301 -2.785", "Hf -2.571 0.221 -2.876", "O -1.276 -3.493 -1.087", "O 3.667 -0.775 1.059"]}, "notes_on_the_results": {"doubts": ["Deep in A the defect shifted 1 of the rows beside it by over a third of a reversal.", "At 1 of its places the flat wall was no minimum, and all or part of it moved with no barrier.", "The clean barrier in this cell is 12% below that of the same wall in its narrowest cell, for equal areas."]}, "run_times": ["r²SCAN+rVV10 relaxation of the unit cell in our DFT code, with starts or steps proposed by the learned potential PET-MAD, and its Berry phases (12 atoms): 73 s on 8 vCPUs (AMD EPYC).", "r²SCAN+rVV10 relaxations and elastic bands of a clean wall in our DFT code, with starts or steps proposed by the learned potential PET-MAD (96 atoms): 3,454 s on 8 vCPUs (AMD EPYC).", "r²SCAN+rVV10 single points in our DFT code, with a search for lower electronic states (96 atoms): 697 s on 8 vCPUs (AMD EPYC).", "r²SCAN+rVV10 relaxations and elastic bands of the clean wall in the defect's cell, in our DFT code, with starts or steps proposed by the learned potential PET-MAD (192 atoms): 2,606 s on 32 vCPUs (AMD EPYC).", "r²SCAN+rVV10 relaxations of the defect with the wall at one place, in our DFT code, with starts or steps proposed by the learned potential PET-MAD, 8 runs (191 atoms): 373 to 1,073 s each on 16 vCPUs (AMD EPYC, Intel Xeon).", "r²SCAN+rVV10 relaxations in our DFT code, where the defect's forms at the wall's places differed, from each other's, 2 runs (191 atoms): 2,355 to 3,194 s each on 16 vCPUs (AMD EPYC).", "a search by the learned potential PET-MAD for forms of the defect with one anion moved far, and r²SCAN+rVV10 relaxations in our DFT code of any low ones, 8 runs (191 atoms): 239 to 1,074 s each on 16 vCPUs (AMD EPYC, Intel Xeon).", "r²SCAN+rVV10 elastic bands of one step of the wall, in our DFT code, with starts or steps proposed by the learned potential PET-MAD, 4 runs (191 atoms): 1,676 to 7,657 s each on 16 vCPUs (AMD EPYC, Intel Xeon).", "r²SCAN+rVV10 single points in our DFT code, with a search for lower electronic states, 2 runs (191 to 192 atoms): 1,169 to 3,149 s each on 16 vCPUs (AMD EPYC, Intel Xeon 6975P-C).", "r²SCAN relaxation of the unit cell in our DFT code, with starts or steps proposed by the learned potential PET-MAD, and its Berry phases (12 atoms): 61 s on 8 vCPUs (AMD EPYC).", "r²SCAN single points in our DFT code, with a search for lower electronic states, 2 runs (191 to 192 atoms): 1,146 to 3,340 s each on 16 vCPUs (AMD EPYC, Intel Xeon 6975P-C).", "PBEsol relaxation of the unit cell in our DFT code, with starts or steps proposed by the learned potential PET-MAD, and its Berry phases (12 atoms): 63 s on 8 vCPUs (AMD EPYC).", "PBEsol single points in our DFT code, with a search for lower electronic states, 2 runs (191 to 192 atoms): 296 to 1,023 s each on 16 vCPUs (AMD EPYC, AMD EPYC 9755).", "LDA relaxation of the unit cell in our DFT code, with starts or steps proposed by the learned potential PET-MAD, and its Berry phases (12 atoms): 55 s on 8 vCPUs (AMD EPYC).", "LDA single points in our DFT code, with a search for lower electronic states, 2 runs (191 to 192 atoms): 282 to 1,021 s each on 16 vCPUs (AMD EPYC, AMD EPYC 9755).", "HSE06 relaxation of the unit cell in our DFT code, with starts or steps proposed by the learned potential PET-MAD (12 atoms): 63 s on 8 vCPUs (AMD EPYC).", "HSE06 single points in our DFT code, with a search for lower electronic states, 2 runs (191 to 192 atoms): 195 to 306 s each on one H100."]}